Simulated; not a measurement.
{"formula": "MgBeSn2P4", "space_group": "I-4", "property": "doping limits", "method": {"name": "r²SCAN supercells of the charged native defects, at one k-point, corrected for their size, and set against HSE06's band edges", "program": "VASP 6.6.1, with our DFT code for the band edges and the permittivity, and pydefect 0.10.1 for the correction", "known_error": "Where two crystals' limits differed by 0.75 eV or more, the one with the lower value had reached the higher measured carrier density in 26 of 26 p-type pairs, mostly against three oxides, and 36 of 47 n-type ones, and in wide gaps the limits can be too hopeful by 0.7 eV or more."}, "notes": ["The limits are from vacancies of Mg, Be, Sn and P; interstitial Mg, Be, Sn and P; the antisites P on Mg, P on Be, P on Sn, Mg on P, Be on P, Sn on Mg, Sn on Be, Mg on Sn, Be on Sn and Sn on P. Net charges are in brackets, with any spin. With its electrons paired, each is taken at its usual charges, or, if it has none, at growing charges of both signs, up to one that is too great for it, and beyond 4 only as far as its ions' full charges lead. Unpaired electrons are tried where one of those states has a level for them. A listed state needn't be the defect's stable one anywhere in the gap, and at a high charge may include carriers that the host traps beside it. The supercell has 48 atoms, and its images lie 10.5 Å apart. There, at one mean-value k-point, away from Γ, VASP relaxed 98 defect structures with PBEsol, and then, with r²SCAN, each defect's best at each charge that it held. A relaxation stops, often at its first step in the second functional, once it is predicted to gain under 4 meV more in the first or 8 meV in the second, and that gain is counted. One that runs out of steps may have up to 50 meV left. The size correction (after Kumagai and Oba) uses a static permittivity of 11.4 to 11.7 by axis.", "A limit is the Fermi level at which the first of these native defects costs nothing, and says nothing of whether a dopant dissolves or is shallow.", "The remaining notes are on the crystal's structure and ground state.", "The gap in r²SCAN is typically 20 to 30% too narrow, by our tests."], "caution": "Some of these results are doubtful; see the notes after them.", "structure": {"cell": {"a": 5.613, "c": 11.34}, "sites": [["Mg", "2a", 0, 0, 0], ["Be", "2c", 0, 0.5, 0.25], ["Sn", "2b", 0, 0, 0.5], ["Sn", "2d", 0, 0.5, 0.75], ["P", "8g", 0.2251, 0.2739, 0.1346]], "relaxed_in": "r²SCAN", "starting_structure": "a calculated one from the Open Quantum Materials Database"}, "values": {"host_band_gap_eV": 1.88, "p_type_limit_above_valence_band_eV": 0.59, "n_type_limit_below_conduction_band_eV": 0.23, "growth_for_these_limits": "the best for each doping"}, "ground_state": {"method": "r²SCAN", "program": "our DFT code", "energy_above_hull_meV_per_atom": 30, "magnetic_order": "none"}, "notes_on_the_results": {"notes": ["Aligned by the mean electrostatic potential, HSE06's valence-band top lies 0.28 eV below r²SCAN's, and its conduction-band bottom 0.14 eV above r²SCAN's, whose gap is 1.46 eV with the supercell's settings. These values leave out spin–orbit coupling, which narrows the ground state's gap by 0.02 eV. The chemical potentials are bounded by the crystal's competing phases, calculated in our DFT code with r²SCAN at 0 K. Any lower form of its own formula is ignored. These energies put the crystal 30 meV per atom above its competing phases of other formulas, which is within the functional's error, so it is taken as level with them, which narrows the chemical potentials' range or fixes them.", "p-type limit: 0.59 eV, counted from the valence-band top into the gap. With the Fermi level there, Sn on Mg (2+) costs nothing. This is with chemical potentials, counted from the elements at 0 K, of −1.23 eV for Mg, −0.77 eV for Be, 0.00 eV for Sn and −0.22 eV for P, in equilibrium with elemental Sn, solid BeP₂ from the Materials Project, solid MgSnP₂ from the Materials Project and solid Mg₃P₂ from the Materials Project.", "In that growth, with the Fermi level at the valence-band top, the formation energies, in the order in which the donors would pin it, are −1.18 eV for Sn on Mg (2+), −1.00 eV for Sn on Be (2+), 0.27 eV for P on Mg (3+), 0.30 eV for P on Be (3+), 0.20 eV for interstitial Mg (2+), 0.18 eV for P on Sn (+), 0.38 eV for interstitial Be (2+), 0.29 eV for Sn on Mg (+, spin 1/2), 0.63 eV for P on Be (2+, spin 1/2), 0.75 eV for P on Mg (2+, spin 1/2), 0.56 eV for Sn on Be (+, spin 1/2), 2.08 eV for Mg on P (3+), 2.14 eV for interstitial P (3+), 2.16 eV for Be on P (3+), 3.03 eV for interstitial Sn (4+), 1.82 eV for Mg on P (2+, spin 1/2), 2.74 eV for interstitial Sn (3+, spin 1/2), 1.87 eV for interstitial P (2+, spin 1/2), 1.96 eV for Be on P (2+, spin 1/2), 1.01 eV for the P vacancy (+), 1.30 eV for P on Be (+), 2.60 eV for interstitial Sn (2+), 1.50 eV for P on Mg (+), 1.61 eV for interstitial Mg (+, spin 1/2), 1.63 eV for interstitial P (+), 1.67 eV for interstitial Be (+, spin 1/2), 1.91 eV for Mg on P (+) and 2.10 eV for Be on P (+). Where a defect costs more at a greater charge, by these energies it never takes that charge with the Fermi level in the gap. Sn on Mg (2+) has 4 P at 2.52 Å, where Mg had 4 P at 2.51 Å.", "n-type limit: 0.23 eV, counted from the conduction-band bottom into the gap. With the Fermi level there, Mg on Sn (2−) costs nothing. By HSE06's edges that is too near the edge to tell whether n-type doping is hindered. This is with chemical potentials, counted from the elements at 0 K, of −1.32 eV for Mg, −0.87 eV for Be, 0.00 eV for Sn and −0.17 eV for P, in equilibrium with elemental Sn, solid BeP₂ from the Materials Project, solid MgSnP₂ from the Materials Project and solid MgP₄ from the Materials Project.", "In that growth, with the Fermi level at the conduction-band bottom, the formation energies, in the order in which the acceptors would pin it, are −0.45 eV for Mg on Sn (2−), −0.05 eV for Be on Sn (2−), 0.32 eV for the Be vacancy (2−), 0.70 eV for the Mg vacancy (2−), 2.45 eV for the Sn vacancy (4−), 0.69 eV for the P vacancy (−), 2.27 eV for interstitial P (3−), 2.42 eV for the Sn vacancy (3−, spin 1/2), 3.55 eV for Mg on P (4−, spin 1/2), 0.98 eV for Be on Sn (−, spin 1/2), 2.95 eV for Mg on P (3−), 3.03 eV for Be on P (3−), 1.09 eV for Mg on Sn (−, spin 1/2), 1.10 eV for Sn on P (−), 2.23 eV for interstitial P (2−, spin 1/2), 1.36 eV for the Be vacancy (−, spin 1/2), 2.84 eV for Mg on P (2−, spin 1/2), 2.92 eV for Be on P (2−, spin 1/2), 1.63 eV for the Mg vacancy (−, spin 1/2), 1.81 eV for interstitial P (−), 2.70 eV for Mg on P (−) and 3.07 eV for Be on P (−). Where a defect costs more at a greater charge, by these energies it never takes that charge with the Fermi level in the gap. Mg on Sn (2−) has 4 P at 2.53 Å, where Sn had 4 P at 2.54 Å.", "The P vacancy (3+), the P vacancy (2+), Mg on P (5+), Mg on P (4+), Be on P (5+) and Be on P (4+) are left out, since each doesn't hold that charge here, and takes electrons from the valence band or from distant atoms. The P vacancy (3−) and the P vacancy (2−) are left out, since each doesn't hold that charge here, and gives electrons to the conduction band or to distant atoms. Whether a defect holds a charge was tested only in PBEsol or r²SCAN, so a state that is left out might be held with the Fermi level between r²SCAN's band edge and HSE06's. A hole or an electron in a wide orbital that is made of a band's own states is taken to move with that band's edge from r²SCAN to HSE06. The formation energies above include that change, which is 0.14 eV for interstitial Mg (+, spin 1/2), 0.14 eV for interstitial Be (+, spin 1/2), 0.14 eV for Sn on Mg (+, spin 1/2), 0.14 eV for Sn on Be (+, spin 1/2), 0.14 eV for interstitial P (2−, spin 1/2) and 0.28 eV for Mg on Sn (−, spin 1/2)."]}, "run_times": {"this_property": ["Our DFT code, r²SCAN single point (8 atoms, 4×4×4 k-mesh): 4 s on 4 vCPUs (AMD EPYC).", "Our DFT code, HSE06 single point with band energies (8 atoms, 75 k-points, bands at 3 k-points): 85 s on 16 vCPUs (Intel Xeon).", "Our DFT code, r²SCAN single point with band energies (8 atoms, 5×5×5 k-mesh, bands at 4 k-points): 6 s on 4 vCPUs (Intel Xeon 6975P-C).", "Our DFT code, r²SCAN DFPT Γ-point phonons, permittivity and Born charges with their ground state (8 atoms, 75 k-points, further k-points of its own for the field's response): 62 s on 4 vCPUs (Intel Xeon Platinum 8488C).", "pydefect, finite-size charge corrections, 148 runs: 2 to 3 s each on 4 vCPUs, summing to 5.7 min.", "Its runs, timed or not, include those on the perfect crystal, and any on an element, but not those behind its hull of competing phases."]}}